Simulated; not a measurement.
{"formula": "Ca2RhVO6", "space_group": "P2_1/c", "property": "refractive index and optical absorption", "method": {"name": "r²SCAN by independent particles, moved to HSE06's gap, without excitons, local fields, phonons or spin–orbit coupling", "program": "dft"}, "notes": ["The onsets share the error of HSE06's gap. In our tests on 13 compounds of Ru, Rh or Os without moments, to which it gave under 2.3 eV, HSE06's gap was always wider than the measured one, by 0.35 eV on average.", "Coordinates of k are in the reciprocal axes of the conventional cell."], "caution": "Some of these results are doubtful; see the notes after them.", "values": {"refractive_index_at_long_wavelengths": 2.95, "electronic_permittivity": 8.71, "refractive_index_at_589_nm": 3.83, "refractive_index_at_589_nm_by_polarisation": {"at 47° from a": 3.74, "at 12° from c": 3.76, "along b": 3.98}, "birefringence_at_long_wavelengths": 0.064, "birefringence_at_589_nm": 0.234, "abbe_number": null, "onset_of_direct_absorption_at_1_per_μm_eV": 1.89, "onset_above_band_gap_eV": 0.2, "onset_of_direct_absorption_at_10_per_μm_eV": 1.99, "direct_absorption_at_589_nm_per_μm": 16, "efficiency_of_an_ideal_solar_cell_0.5_μm_thick_by_direct_absorption_percent": 22.9}, "structure": {"cell": {"a": 5.304, "b": 5.432, "c": 9.218, "beta": 124.94}, "sites": [["Ca", "4e", 0.2372, 0.0518, 0.7489], ["Rh", "2a", 0, 0, 0], ["V", "2d", 0.5, 0, 0.5], ["O", "4e", 0.1717, 0.1963, 0.4588], ["O", "4e", 0.2617, 0.7158, 0.4557], ["O", "4e", 0.3425, 0.0188, 0.2596]], "relaxed_in": "r²SCAN", "starting_structure": "a calculated one from the Alexandria database"}, "ground_state": {"method": "r²SCAN", "program": "dft", "energy_above_hull_meV_per_atom": 62, "magnetic_order": "none"}, "notes_on_the_results": {"notes": ["The shift to HSE06's gap, of 1.08 eV, is probably set by d or f levels. It would then be false for the other transitions, and this spectrum far from the real one.", "Every transition is moved up by 1.08 eV, which makes the least direct gap 1.72 eV, as in HSE06. The band gap in HSE06 is 1.69 eV, and without phonons nothing is absorbed between the two.", "The transition across r²SCAN's least direct gap, at a point near k = (0.24, 0.24, −0.27), is forbidden or nearly so: its Kane energy 2|p|²/m is under 0.01 eV. The first transition at that point whose mean Kane energy is 1 eV or more lies 1.94 eV higher.", "The polarisations' onsets lie close together: their spread, from where one reaches 1 per μm to where all do, is 0.02 eV.", "Up to 9 eV, the mean ε₂, smoothed by 0.1 eV, has peaks of 16 at 2.7 eV, 7.9 at 4.4 eV and 4.2 at 7.8 eV.", "Light of 589 nm lies above the direct gap, so the index there is the real part of a complex one, which we haven't tested and which can change fast with the wavelength. The mean index rises by 0.1758 from 656 to 486 nm, for an Abbe number of 16.1, which doesn't count, since the crystal absorbs at or near those wavelengths.", "Sunlight (AM1.5G) offers 22.7 mA/cm² above the band gap of 1.69 eV, of which a film 500 nm thick on a mirror, with no reflection at its front, absorbs 18.0. With only the radiative loss of a perfect absorber with that gap, a film's efficiency would be 22.9%. That is as uncertain as the absorption near the edge.", "The shift exceeds the gap that it corrects, so the strength of the absorption near the edge is uncertain.", "The remaining notes are on the crystal's structure and ground state.", "In our tests on compounds of Rh, Ir, Pd, Pt or Au with oxygen or a halogen, so narrow a gap in r²SCAN was typically 45 to 65% narrower than HSE06's, which may itself be too wide."], "on_the_method": {"known_error": "In our test on pyrite, in which so large a shift was set by d levels, this method put the edge of absorption over 1 eV too high."}}, "run_times": {"this_property": ["HSE06 single point with band energies (20 atoms, 64 k-points, bands at 5 k-points): 42 s on 16 vCPUs (AMD EPYC).", "r²SCAN single point with independent-particle optics (20 atoms, 150 k-points, 75-point k-mesh for the optics, 178 bands, k·p interpolation between the k-points): 31 s on 16 vCPUs (AMD EPYC).", "r²SCAN single point with independent-particle optics (20 atoms, 150 k-points, 1 k-point for the optics, 65 empty bands): 18 s on 16 vCPUs (AMD EPYC).", "Together these used 24 vCPU-minutes."]}}